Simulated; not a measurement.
{"formula": "Mg2Rh3In2", "space_group": "R-3m", "property": "relaxed structure and formation energy", "method": {"name": "r²SCAN", "program": "dft", "known_error": "On alloys and other crystals with few anions or none in our tests, it missed measured formation enthalpies by 0.05 eV per atom and volumes by 1.5% on average. Its competing phases and elements may have used any of our builds. Put on one zero, their energies agreed within 0.13 meV per atom in nine of ten, but about one magnetic run in fifty ended in another state."}, "notes": ["A learned potential took the relaxation's first steps, and DFT finished it. No distortion of lower symmetry was looked for, except any that an order of spins or orbitals brings, so the crystal may be unstable against one.", "The hull is built from a list of measured and predicted phases of these elements, in the same method. Most of those were relaxed by a learned potential and then loosely by DFT, which in a few left the potential's cell as it was.", "In our tests the cohesive energies of 22 transition metals missed by 0.4 eV per atom on average, and a compound carries its elements' errors in proportion.", "The states at the Fermi level are averaged over about 0.1 eV.", "A label such as Rh1 counts that element's sites, in the structure's order.", "The formation energy is relative to hcp Mg, fcc Rh and tetragonal In.", "Our list of phases has no other structure of this formula, so none was compared."], "structure": {"cell": {"a": 4.52, "c": 20.892}, "sites": [["Mg", "6c", 0, 0, 0.1288], ["Rh", "3a", 0, 0, 0], ["Rh", "6c", 0, 0, 0.2561], ["In", "6c", 0, 0, 0.3866]], "relaxed_in": "r²SCAN", "before_relaxation": {"source": "a calculated one from the Alexandria database", "space_group": "R-3m", "cell": {"a": 4.555, "c": 21.118}, "sites": [["Mg", "6c", 0, 0, 0.1289], ["Rh", "3a", 0, 0, 0], ["Rh", "6c", 0, 0, 0.2554], ["In", "6c", 0, 0, 0.3863]]}}, "values": {"formation_energy_eV_per_atom": -0.457, "energy_above_hull_meV_per_atom": 107, "cohesive_energy_eV_per_atom": 3.96, "band_gap_eV": 0.0, "states_at_fermi_level_per_eV_per_atom": 0.39, "unenhanced_sommerfeld_coefficient_mJ_per_K2_per_mol_of_atoms": 0.92, "density_g_per_cm3": 7.91, "volume_Å3_per_atom": 17.6, "magnetic_order": "none", "dimensions_of_bonding": 3, "is_polar": false, "nearest_neighbours_Å": {"Mg–Rh": 2.66, "Rh–In": 2.66}, "neighbours": {"Mg": "5 Rh (1 at 2.66, 1 at 2.69 and 3 at 2.82 Å), 3 In at 3.05 Å and 3 Mg at 3.05 Å", "Rh1": "2 Mg at 2.69 Å, 6 In at 2.84 Å and 6 Rh at 3.07 Å", "Rh2": "4 In (3 at 2.66 and 1 at 2.73 Å), 4 Mg (1 at 2.66 and 3 at 2.82 Å) and 3 Rh at 3.07 Å", "In": "7 Rh (3 at 2.66, 1 at 2.73 and 3 at 2.84 Å) and 3 Mg at 3.05 Å"}, "shortest_distances_of_other_pairs_Å": {"In–In": 3.43}, "lowest_mixture_of_other_formulas": [{"formula": "MgRh2In", "space_group": "Fm-3m", "share_of_atoms": 0.571, "formation_energy_eV_per_atom": -0.602, "structure_is_from": "the Materials Project"}, {"formula": "MgRhIn", "space_group": "P4_2/mmc", "share_of_atoms": 0.429, "formation_energy_eV_per_atom": -0.513, "structure_is_from": "Alexandria"}], "energy_above_that_mixture_meV_per_atom": 107}, "notes_on_the_results": {"notes": ["No lower state came from starting with parallel or opposed spins."]}, "run_times": {"relaxation_and_ground_state": ["The learned potential PET-MAD, first guess at the structure, which DFT may not use (7 atoms): 13 s on 4 vCPUs (AMD EPYC).", "r²SCAN single point, 7 runs: from 9 s (7 atoms, 256 k-points, light settings) to 37 s (14 atoms, 128 k-points, spin-polarised, light settings) on 4 vCPUs (Intel Xeon), summing to 2.2 min.", "r²SCAN single point, 2 runs (14 atoms, 128 k-points, spin-polarised, light settings): 10 to 12 s each on 16 vCPUs.", "r²SCAN relaxation (7 atoms, 320 k-points, 5 steps): 14 s on 4 vCPUs (Intel Xeon).", "r²SCAN relaxation (7 atoms, 864 k-points, 4 steps): 10 s on 16 vCPUs (Intel Xeon).", "r²SCAN single point with band energies (7 atoms, 392 k-points, bands at 213 k-points): 59 s on 4 vCPUs (Intel Xeon).", "Together these used 23 vCPU-minutes."]}}